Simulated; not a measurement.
{"series": "Capture at the (0/-1) level of v_Ga in zinc-blende GaAs, alone and with a neighbouring defect", "what_changes": "the neighbour", "about": "These values are gathered from the members' own records, and the series may have further members that aren't given here. A pair of members is compared in the methods that have both. The methods disagree on it if two put it in opposite orders, each by more than any stated margin, and it's otherwise too close to tell if one is within that margin. Signs are counted likewise. A percentage is null where the mean size is within the margin. Agreement between methods doesn't show that they're right.", "quantities": [{"quantity": "the level above the valence band, in eV", "methods_and_checks": ["DFT, in supercells of 120 to 224 sites, with the screened hybrid HSE06, r²SCAN with 1/ε∞ of exact exchange (DD-r²SCAN), the middle-range hybrid HISS and plain r²SCAN. Each has its own band edges and its own curves, along the line between the two charges' minima. A small v is a vacancy. HSE06's levels passed their lab check, missing 55 measured ones, mostly in Si, Ge and GaN, by 0.13 eV on average (10% of the gap), while HISS's and r²SCAN's failed it. HSE06's differences within a host missed by 0.14 eV, nearly their own mean size, its only three in oxides were about 0.4 eV too shallow, and no gate oxide or silicon nitride was checked."], "members": [{"member": "v_Ga", "note": "Its own record has further notes.", "HISS": 0.39, "r²SCAN": 0.03}, {"member": "v_As–v_Ga", "note": "-1 is never the stable charge. Its own record has further notes.", "HSE06": 0.99, "HISS": 1.2, "r²SCAN": 0.69}, {"member": "v_Ga–H_i", "note": "Its own record has further notes.", "HISS": 0.34}, {"member": "B_Ga–v_Ga", "note": "Its own record has further notes. It's outside the gap in r²SCAN.", "r²SCAN": 0.0}, {"member": "O_As–v_Ga", "HISS": 0.37, "r²SCAN": 0.04}, {"member": "Si_As–v_Ga", "note": "-1 is never the stable charge. Its own record has further notes. In Si_As–v_Ga(0), Si has left its site. The search for starts, in HSE06 or r²SCAN, met a state well under its own lowest Si_As–v_Ga(0), at this charge or another, in which the host had rearranged further or another defect had formed. That state wasn't taken as a start.", "HSE06": 0.68, "r²SCAN": 0.26}, {"member": "Si_Ga–v_Ga", "note": "Its own record has further notes."}, {"member": "S_As–v_Ga", "note": "Its own record has further notes."}, {"member": "As_Ga–v_Ga", "HSE06": 0.31, "DD-r²SCAN": 0.34}, {"member": "Se_As–v_Ga", "note": "Its own record has further notes.", "HISS": 0.39, "r²SCAN": 0.06}, {"member": "Sn_Ga–v_Ga", "note": "Its own record has further notes.", "DD-r²SCAN": 0.33, "r²SCAN": 0.19}, {"member": "Te_As–v_Ga", "DD-r²SCAN": 0.33}]}, {"quantity": "the mean of the two charges' relaxation energies, in eV", "methods_and_checks": ["DFT, in supercells of 120 to 224 sites, with the screened hybrid HSE06, r²SCAN with 1/ε∞ of exact exchange (DD-r²SCAN), the middle-range hybrid HISS and plain r²SCAN. Each has its own band edges and its own curves, along the line between the two charges' minima. A small v is a vacancy. These missed their lab check: 20 in HSE06, mostly in GaN, were too large by 0.17 eV on average (53% of their mean), as an offset and not a factor, though changes within a host were good to 28%."], "members": [{"member": "v_Ga", "note": "Its own record has further notes. r²SCAN's rests on an extended curve."}, {"member": "v_As–v_Ga", "note": "-1 is never the stable charge. Its own record has further notes."}, {"member": "v_Ga–H_i", "note": "Its own record has further notes. HSE06's and DD-r²SCAN's rest on an extended curve."}, {"member": "B_Ga–v_Ga", "note": "Its own record has further notes. r²SCAN's rests on an extended curve."}, {"member": "O_As–v_Ga", "note": "HSE06's, DD-r²SCAN's and r²SCAN's rest on an extended curve."}, {"member": "Si_As–v_Ga", "note": "-1 is never the stable charge. Its own record has further notes. In Si_As–v_Ga(0), Si has left its site. HSE06's, DD-r²SCAN's and r²SCAN's rest on an extended curve."}, {"member": "Si_Ga–v_Ga", "note": "Its own record has further notes. HSE06's and DD-r²SCAN's rest on an extended curve."}, {"member": "S_As–v_Ga", "note": "Its own record has further notes. HSE06's, DD-r²SCAN's and r²SCAN's rest on an extended curve."}, {"member": "As_Ga–v_Ga", "note": "HSE06's and DD-r²SCAN's rest on an extended curve."}, {"member": "Se_As–v_Ga", "note": "Its own record has further notes. HSE06's, DD-r²SCAN's and r²SCAN's rest on an extended curve."}, {"member": "Sn_Ga–v_Ga", "note": "Its own record has further notes."}, {"member": "Te_As–v_Ga", "note": "HSE06's and DD-r²SCAN's rest on an extended curve."}]}, {"quantity": "the classical barrier to capturing an electron, in eV, where the level is in the gap and the curves give one under 2.5", "methods_and_checks": ["DFT, in supercells of 120 to 224 sites, with the screened hybrid HSE06, r²SCAN with 1/ε∞ of exact exchange (DD-r²SCAN), the middle-range hybrid HISS and plain r²SCAN. Each has its own band edges and its own curves, along the line between the two charges' minima. A small v is a vacancy. These missed their lab check: half of 16 in HSE06 were 0.12 to 2.3 eV where the measured activation energy is under 0.09, so a high one doesn't show that the real capture is slow."], "members": [{"member": "v_Ga", "note": "Its own record has further notes. HSE06's, DD-r²SCAN's, HISS's and r²SCAN's rest on an extended curve."}, {"member": "v_As–v_Ga", "note": "-1 is never the stable charge. Its own record has further notes.", "HSE06": 0.0, "DD-r²SCAN": 0.0, "r²SCAN": 0.01}, {"member": "v_Ga–H_i", "note": "Its own record has further notes. HSE06's and DD-r²SCAN's rest on an extended curve."}, {"member": "B_Ga–v_Ga", "note": "Its own record has further notes. HSE06's and DD-r²SCAN's rest on an extended curve."}, {"member": "O_As–v_Ga", "note": "HSE06's, DD-r²SCAN's, HISS's and r²SCAN's rest on an extended curve."}, {"member": "Si_As–v_Ga", "note": "-1 is never the stable charge. Its own record has further notes. In Si_As–v_Ga(0), Si has left its site.", "HSE06": 0.06, "r²SCAN": 0.0}, {"member": "Si_Ga–v_Ga", "note": "Its own record has further notes. HSE06's is 1.3 to 2.3, by where the extension begins. HISS's rests on an extended curve. In HSE06 the range of the electron's barrier includes an extension from a point at which two orbitals seem to mix, which tends to be too high."}, {"member": "S_As–v_Ga", "note": "Its own record has further notes. HSE06's and DD-r²SCAN's rest on an extended curve."}, {"member": "As_Ga–v_Ga", "note": "HSE06's, DD-r²SCAN's, HISS's and r²SCAN's rest on an extended curve."}, {"member": "Se_As–v_Ga", "note": "Its own record has further notes. HSE06's and DD-r²SCAN's rest on an extended curve."}, {"member": "Sn_Ga–v_Ga", "note": "Its own record has further notes. HSE06's, DD-r²SCAN's and r²SCAN's rest on an extended curve."}, {"member": "Te_As–v_Ga", "note": "HSE06's, DD-r²SCAN's and HISS's rest on an extended curve."}]}, {"quantity": "the classical barrier to capturing a hole, in eV, where the level is in the gap and the curves give one under 2.5", "methods_and_checks": ["DFT, in supercells of 120 to 224 sites, with the screened hybrid HSE06, r²SCAN with 1/ε∞ of exact exchange (DD-r²SCAN), the middle-range hybrid HISS and plain r²SCAN. Each has its own band edges and its own curves, along the line between the two charges' minima. A small v is a vacancy. These missed their lab check: half of 16 in HSE06 were 0.12 to 2.3 eV where the measured activation energy is under 0.09, so a high one doesn't show that the real capture is slow."], "members": [{"member": "v_Ga", "note": "Its own record has further notes. HSE06's, DD-r²SCAN's, HISS's and r²SCAN's rest on an extended curve.", "HSE06": 0.0, "DD-r²SCAN": 0.01, "HISS": 0.04, "r²SCAN": 0.03}, {"member": "v_As–v_Ga", "note": "-1 is never the stable charge. Its own record has further notes. HSE06's and r²SCAN's rest on an extended curve.", "r²SCAN": 0.03}, {"member": "v_Ga–H_i", "note": "Its own record has further notes. HSE06's, DD-r²SCAN's and HISS's rest on an extended curve.", "HSE06": 0.0, "DD-r²SCAN": 0.01, "HISS": 0.03}, {"member": "B_Ga–v_Ga", "note": "Its own record has further notes. DD-r²SCAN's rests on an extended curve.", "HSE06": 0.0, "DD-r²SCAN": 0.0}, {"member": "O_As–v_Ga", "note": "HSE06's, DD-r²SCAN's, HISS's and r²SCAN's rest on an extended curve.", "HSE06": 0.0, "DD-r²SCAN": 0.01, "r²SCAN": 0.0}, {"member": "Si_As–v_Ga", "note": "-1 is never the stable charge. Its own record has further notes. In Si_As–v_Ga(0), Si has left its site. HSE06's is 0.0 to 0.1, by where the extension begins."}, {"member": "Si_Ga–v_Ga", "note": "Its own record has further notes. HSE06's, DD-r²SCAN's, HISS's and r²SCAN's rest on an extended curve.", "HSE06": 0.01, "DD-r²SCAN": 0.02, "HISS": 0.06, "r²SCAN": 0.02}, {"member": "S_As–v_Ga", "note": "Its own record has further notes. HSE06's, DD-r²SCAN's and r²SCAN's rest on an extended curve.", "HSE06": 0.01, "DD-r²SCAN": 0.03, "r²SCAN": 0.0}, {"member": "As_Ga–v_Ga", "note": "HSE06's, DD-r²SCAN's and r²SCAN's rest on an extended curve.", "r²SCAN": 0.07}, {"member": "Se_As–v_Ga", "note": "Its own record has further notes. HSE06's, DD-r²SCAN's, HISS's and r²SCAN's rest on an extended curve.", "HSE06": 0.01, "DD-r²SCAN": 0.01, "r²SCAN": 0.0}, {"member": "Sn_Ga–v_Ga", "note": "Its own record has further notes. HSE06's, DD-r²SCAN's and r²SCAN's rest on an extended curve.", "r²SCAN": 0.06}, {"member": "Te_As–v_Ga", "note": "HSE06's, DD-r²SCAN's, HISS's and r²SCAN's rest on an extended curve.", "HSE06": 0.07, "r²SCAN": 0.07}]}]}